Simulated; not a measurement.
{"fragment": "CH3C(CH2)(CH3)N", "formula": "C4H8N", "face": "Al₃Ta(110)", "about": "Part of a network of reactions for the thermal atomic layer deposition of Al3Ta on itself. The slab was cut from the crystal at rev-vdW-DF2's lattice (a = 3.846, c = 8.550 Å), and is 8.1 Å thick, with its lowest 57% of atoms held and Al outermost. In rev-vdW-DF2 it had the lowest surface energy of 23 endings of 9 low-index faces that aren't polar, each in its smallest cell, at chemical potentials midway between those of the film's equilibria with its two neighbouring solids. In rev-vdW-DF2's tests of this slab with Cl, CO and an adatom, a finer k-mesh than the energies' moved an energy of adsorption by up to 0.01 eV (0.7%), a wider cell (where the site was the same) by 0.01 eV (0.6%), and more held layers by 0.04 eV (2.3%), where the percentages are of those energies' mean size.", "method": "Plane-wave PAW DFT. rev-vdW-DF2 made the structures and vibrations, from starts that learned potentials proposed, and r²SCAN+rVV10, optB88-vdW and RPBE are single points on those structures. optB88-vdW is close kin to rev-vdW-DF2, so their agreement shows little, and RPBE has no dispersion, so it binds large fragments too weakly. A star marks what is adsorbed. Each fragment is alone in its cell on a clean face, where a film that grows is crowded and rough. Energies are electronic, with no zero-point energy unless they say so. The slab is Al66Ta18, with its lowest 48 atoms held, in a cell of 1.40 nm² by 25 Å, with a dipole correction. Its k-mesh is 2×2 shifted for structures and 3×3 for energies, which are extrapolated from a Gaussian smearing of 0.2 eV. Each energy had a search for lower electronic states. rev-vdW-DF2's also tested for a magnet, and the other methods have spin only where it found one. Free molecules and solids were relaxed in rev-vdW-DF2 too, in cells and meshes of their own, and each method has one cutoff for them and the slab. Atoms count as bonded within 1.22 times the sum of their covalent radii plus 0.1 Å, and hollows of different stacking aren't told apart. Wavenumbers are with the slab held still, so by the reduced mass the stretch of a bond to one of its atoms is too low, by up to about half where that atom is much the lighter.", "search": "The learned potential PET-MAD relaxed 112 starts, which were made by docking it at random sites. It then tried 96 changes to the lowest. Another learned potential relaxed 144 more starts. DFT relaxed 5 of the proposed structures.", "known_errors": ["Against 9 binding energies of H, O and small molecules on Ru, Rh and Ir, derived from measurements, the mean absolute error was 0.33 eV (29% of the mean size) in rev-vdW-DF2, 0.49 (43%) in r²SCAN+rVV10, 0.33 (29%) in optB88-vdW and 0.29 (25%) in RPBE. In rev-vdW-DF2, all of them were too strong. RPBE's error is mostly that of NH₃ and two alkanes, which it binds too weakly or not at all. In rev-vdW-DF2, 7 differences between them of over 0.2 eV (0.61 on average) were 25% off, and 100% had the right sign. So rev-vdW-DF2 missed our pass mark (0.2 eV and 25%, with differences under 50% off and 85% right in sign). Trends between faces are barely tested. No measured case had a halogen, a precursor or a large ligand, or was on Mo or a compound.", "A random 75 early fragments were searched again, about three times as hard and from another seed. In rev-vdW-DF2 that found a state over 0.1 eV lower (3% of a mean formation energy) in 6 of them, by at most 0.8 eV. The larger ones among them had had about 50 to 65 starts on PET-MAD, where later ones have 112."], "first_starts_that_became_something_else_on_PET-MAD": {"cyclo[C(CH3)2CH2N]*": 38, "CH3C(CH3)NCH2*": 1, "cyclo[C(CH3)2CHNH]*": 1}, "formation_energy_eV": {"reaction": "4 CH4(g) + NH3(g) → CH3C(CH2)(CH3)N* + 5.5 H2(g)", "rev-vdW-DF2": 2.36, "r²SCAN+rVV10": 2.88, "optB88-vdW": 2.2, "RPBE": 4.17, "range": "1.97 eV, 68% of their mean size (0.68 eV without RPBE)", "signs": "agree"}, "in_rev-vdW-DF2": {"bonded": "C to 1 Al; N to 2 Al and 1 Ta", "bonds_to_the_slab_Å": {"C1–Al(s)": [2.06], "N13–Al(s)": [1.88, 1.9], "N13–Ta(s)": [2.35]}, "own_bonds_Å": {"C1–C4": 1.56, "C4–C5": 1.53, "C4–C9": 1.54, "C4–N13": 1.52}, "bader_charge_e": -2.2, "bader_charges_e": {"C1": -0.61, "C4": 0.33, "C5": 0.02, "C9": 0.02, "N13": -1.8}, "work_function_eV": {"clean": 4.01, "with_it": 3.91}, "d_band_centre_of_the_bonded_atoms_when_clean_eV": 0.47, "largest_move_of_a_slab_atom_Å": 0.43, "poses_and_their_eV_above_it_on_the_structures_mesh": [["C to 1 Al; N to 2 Al and 1 Ta", 0.0], ["C to 1 Al (×2); N to 2 Al and 1 Ta", 0.3], ["C to 1 Al (×2); N to 2 Al and 1 Ta", 0.33]], "structure_Å": "C1 0.00 0.00 2.05; H2 0.10 -0.60 2.97; H3 -1.02 0.43 2.08; C4 1.03 1.17 2.12; C5 2.38 0.66 2.64; H6 3.10 1.49 2.74; H7 2.83 -0.08 1.96; H8 2.26 0.18 3.62; C9 0.52 2.23 3.12; H10 0.40 1.80 4.12; H11 1.23 3.08 3.18; H12 -0.46 2.62 2.80; N13 1.22 1.88 0.79; Al(s) -0.01 -1.15 0.34; Ta(s) 1.32 0.76 -1.28; Al(s) -0.18 2.87 0.02; Al(s) 2.71 2.83 0.09"}, "run_times": ["a search for a fragment's poses with the learned potential PET-MAD (97 atoms): 555 s on 16 vCPUs (AMD EPYC).", "relaxations with a learned potential, and not DFT (97 atoms): 16 s on one shared H100.", "rev-vdW-DF2 relaxation of a slab, 6 runs (84 to 97 atoms): 35 to 160 s each on 16 vCPUs (AMD EPYC).", "rev-vdW-DF2 single point on a slab, with a search for lower electronic states, 3 runs (84 to 97 atoms): 18 to 301 s each on 16 vCPUs (AMD EPYC, Intel Xeon).", "r²SCAN+rVV10 single point on a slab, with a search for lower electronic states, 2 runs (84 to 97 atoms): 126 to 170 s each on 16 vCPUs (AMD EPYC).", "optB88-vdW single point on a slab, with a search for lower electronic states, 2 runs (84 to 97 atoms): 29 to 372 s each on 16 vCPUs (AMD EPYC, Intel Xeon).", "RPBE single point on a slab, with a search for lower electronic states, 2 runs (84 to 97 atoms): 28 to 53 s each on 16 vCPUs (AMD EPYC, Intel Xeon).", "rev-vdW-DF2 force constants of an adsorbate by finite differences in the DFT code, 3 runs (97 atoms): 342 to 1,803 s each on 16 vCPUs (AMD EPYC, Intel Xeon)."]}